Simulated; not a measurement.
{"formula": "FrV2SbO8", "space_group": "P-3", "property": "electric field gradients and quadrupole couplings", "method": {"name": "r²SCAN", "program": "dft", "known_error": "In our tests on 74 crystals, 83 quadrupole couplings of various elements lay typically 10% from the measured ones, and within 25% four times in five, though small ones can be far off."}, "notes": ["The gradients are for atoms at rest. Vzz is the tensor's principal value of largest size. A coupling is the size of eQVzz/h, for the isotope's tabulated quadrupole moment Q (Stone, IAEA, INDC(NDS)-0833, 2021). A site's number counts its element's sites in the structure's order.", "Spin–orbit coupling is left out, which can move the gradients at and beside Sb. In our tests it moved some heavy elements' by next to nothing, and Bi's in Bi₂Se₃ by over half.", "We haven't compared a gradient at Fr with measurement, so the known error doesn't cover it.", "The remaining notes are on the crystal's structure and ground state.", "Nearly all the compounds of Fr from which the hull is built are copies of like elements' compounds, so a missing competing phase is likelier than usual.", "In our tests on thirteen oxides of pentavalent V, the gap in r²SCAN was from 13% narrower than the measured one to 30% wider, and more often wider."], "values": {"sites": {"Fr": {"Vzz_1e21_V_per_m2": 7.2, "asymmetry": 0.0}, "V": {"Vzz_1e21_V_per_m2": -1.99, "asymmetry": 0.0, "isotope": "51V", "quadrupole_coupling_size_MHz": 2.5, "highest_NQR_line_MHz": 0.537}, "Sb": {"Vzz_1e21_V_per_m2": -0.24, "asymmetry": 0.0, "Vzz_axis": "along c", "isotope": "121Sb", "quadrupole_coupling_size_MHz": 3.19, "highest_NQR_line_MHz": 0.958}, "O1": {"Vzz_1e21_V_per_m2": 0.76, "asymmetry": 0.0, "isotope": "17O", "quadrupole_coupling_size_MHz": 0.469, "highest_NQR_line_MHz": 0.141}, "O2": {"Vzz_1e21_V_per_m2": 8.66, "asymmetry": 0.4, "isotope": "17O", "quadrupole_coupling_size_MHz": 5.36, "highest_NQR_line_MHz": 1.56}}}, "structure": {"cell": {"a": 5.362, "c": 8.655}, "sites": [["Fr", "1a", 0, 0, 0], ["V", "2d", "1/3", "2/3", 0.306], ["Sb", "1b", 0, 0, 0.5], ["O", "2d", "1/3", "2/3", 0.1195], ["O", "6g", 0.069, 0.3242, 0.3658]], "relaxed_in": "r²SCAN", "starting_structure": "a guess, made by putting other elements into another crystal's structure, with its cell estimated from like compounds, by learned potentials and a fit to DFT's volumes"}, "ground_state": {"method": "r²SCAN", "program": "dft", "energy_above_hull_meV_per_atom": 0, "magnetic_order": "none"}, "notes_on_the_results": {"notes": ["By Löwdin's projections, Sb's p orbital along the axis of Vzz holds 0.57 electrons, and the two across it 0.57 each on average. These counts move charge from anions to cations, so they compare only between sites with like neighbours, and to about 0.03 electron. In our tests an imbalance of under 0.2 electron followed the gradient poorly."]}, "run_times": {"this_property": ["r²SCAN single point with electric field gradients (12 atoms, 192 k-points): 25 s on 4 vCPUs (Intel Xeon).", "r²SCAN single point (12 atoms, 192 k-points): 32 s on 4 vCPUs (Intel Xeon).", "Together these used 3.8 vCPU-minutes."]}}